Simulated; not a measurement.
{"formula": "CsCaHCl2", "space_group": "P4/mmm", "property": "electric field gradients and quadrupole couplings", "method": {"name": "r²SCAN+rVV10", "program": "dft", "known_error": "In our tests on 74 crystals, 83 quadrupole couplings of various elements lay typically 10% from the measured ones, and within 25% four times in five, though small ones can be far off."}, "notes": ["The gradients are for atoms at rest. Vzz is the tensor's principal value of largest size. A coupling is the size of eQVzz/h, for the isotope's tabulated quadrupole moment Q (Stone, IAEA, INDC(NDS)-0833, 2021).", "Our tests had no ²H.", "The remaining notes are on the crystal's structure and ground state.", "The gap in r²SCAN+rVV10 is typically 20 to 30% too narrow, by our tests."], "structure": {"cell": {"a": 5.488, "c": 4.457}, "sites": [["Cs", "1a", 0, 0, 0], ["Ca", "1d", 0.5, 0.5, 0.5], ["H", "1c", 0.5, 0.5, 0], ["Cl", "2e", 0, 0.5, 0.5]], "relaxed_in": "r²SCAN+rVV10", "starting_structure": "a calculated one from the Alexandria database"}, "values": {"sites": {"Cs": {"Vzz_1e21_V_per_m2": 1.27, "asymmetry": 0.0, "isotope": "133Cs", "quadrupole_coupling_size_MHz": 0.106, "highest_NQR_line_MHz": 0.023}, "Ca": {"Vzz_1e21_V_per_m2": -3.3, "asymmetry": 0.0, "isotope": "43Ca", "quadrupole_coupling_size_MHz": 3.25, "highest_NQR_line_MHz": 0.697}, "H": {"Vzz_1e21_V_per_m2": 0.5, "asymmetry": 0.0, "isotope": "2H", "quadrupole_coupling_size_MHz": 0.035, "highest_NQR_line_MHz": 0.026}, "Cl": {"Vzz_1e21_V_per_m2": 3.32, "asymmetry": 0.44, "Vzz_axis": "at right angles to c (towards a neighbouring Ca)", "isotope": "35Cl", "quadrupole_coupling_size_MHz": 6.57, "highest_NQR_line_MHz": 3.39}}}, "ground_state": {"method": "r²SCAN+rVV10", "program": "dft", "energy_above_hull_meV_per_atom": 49, "magnetic_order": "none"}, "notes_on_the_results": {"notes": ["By Löwdin's projections, Cl's p orbital along the axis of Vzz holds 1.81 electrons, and the two across it 1.84 each on average. These counts move charge from anions to cations, so they compare only between sites with like neighbours, and to about 0.03 electron. In our tests an imbalance of under 0.2 electron followed the gradient poorly."]}, "run_times": {"this_property": ["r²SCAN+rVV10 single point with electric field gradients (5 atoms, 300 k-points): 9 s on 4 vCPUs (Intel Xeon).", "r²SCAN+rVV10 single point (5 atoms, 300 k-points): 19 s on 4 vCPUs (Intel Xeon).", "Together these used 1.9 vCPU-minutes."]}}